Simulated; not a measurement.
{"material": "BaTiO₃/CaZrO₃ on SrTiO₃(001)", "family": "junctions of perovskite oxides", "design": {"substrate": "SrTiO3", "face": "001", "first": "BaTiO3", "second": "CaZrO3"}, "junction": "BaTiO₃/CaZrO₃ on SrTiO₃(001)", "structure": "perovskite", "substrate": "SrTiO₃", "face": "(001)", "method": {"program": "dft", "version": "0.2.0 for most permittivities and relaxations of superlattices", "settings": "PAW at 520 eV. Each layer is relaxed in r²SCAN as a strained bulk crystal. Its band edges are those of a dielectric-dependent hybrid, which is PBE0 with its share of exact exchange set once to the inverse of the layer's electronic permittivity in r²SCAN. r²SCAN adds the shifts from a finer k-mesh and from spin–orbit coupling. The potentials at the atoms of an r²SCAN superlattice line up the two layers, whose middles are held while the interfaces relax, and the barriers are the mean of its two interfaces'."}, "check_against_measurements": {"summary": "The barrier for holes was compared with five measured junctions (Schafranek et al., 2011; Treske et al., 2015; Baniecki et al., 2017; Kim et al., 2019; Hoffmann et al., 2026), which are too few for a verdict. Two of the five are photoemission values that their authors think 0.3 and 0.4 eV too small, and two more junctions were left out since laboratories disagree. Its mean error was 0.58 eV in a value, more than the measured values' mean size of 0.34 eV, and 0.43 eV in a change between two junctions, which beats predicting no change (0.73 eV) only through one of the five. Two barriers calculated as 1.1 eV were measured as 0.16 and 0.30 eV, and one calculated as −0.54 eV as 0.15 eV. HSE06, which hadn't been chosen beforehand, did better on the same five, with 0.37 eV in a value and 0.16 eV in a change. The barrier for electrons did worse than predicting no change, with a mean error of 1.2 eV on six junctions, whose values were derived from valence offsets and gaps, or from tunnelling fits that their authors call underestimates (Kim et al., 2017 and 2019; Cho et al., 2021). Alloys and the gaps are unchecked.", "properties": {"barrier for holes": {"bar": "missed, with too few cases, an error in a change of 0.43 eV, against a bar of 0.35 and 0.73 for predicting no change, and an error in a value of 0.58 eV, against a bar of 0.17", "least_change_taken_as_resolved": "0.75 eV"}}, "failed": {"barrier for electrons": "an error in a change of 0.83 eV, against a bar of 0.13 and 0.27 for predicting no change"}}, "warnings": "An alloy is one small ordered cell, the interfaces are undoped, and the atoms don't vibrate. Whether a layer could be grown, or would relax its strain, separate or take another structure, is untested. Each bulk layer keeps a centre of inversion, so a ferroelectric is calculated unpolarised. The superlattice's free planes can polarise. In five junctions with a titanate, barring their moves in the plane changed the r²SCAN line-up by up to 0.05 eV. Relaxed in the DFT code's r²SCAN, eleven alloys' lattice constants lay from 0.1% below to 0.8% above the interpolated ones, so an alloy's strains can be out by that much. Two B cations in equal amounts are in rock-salt order, whose gap may be far from a random alloy's. The layers share an AO plane at one interface and a BO₂ plane at the other, and the barriers are the mean of the two. Those planes leave no charge even where the cations' valences differ, so any electron gas is left out.", "definitions": "The barrier for electrons is the second layer's conduction edge less the first's, and that for holes is the first's valence edge less the second's. Of the four methods, the last is the result, and the only one that the check against measurements speaks of. The substrate only sets the lattice in the plane. Strain is positive under tension, against a lattice that in an alloy is interpolated linearly between calculated ones.", "barriers_from_the_first_layer_into_the_second_eV": {"r²SCAN": {"electrons": 1.97, "holes": 0.42}, "HSE06": {"electrons": 1.966, "holes": 0.453}, "dielectric-dependent hybrid": {"electrons": 2.189, "holes": 0.836}, "that hybrid with spin–orbit coupling": {"electrons": 2.198, "holes": 0.828}}, "calculated_alignment": "straddling (type I)", "layers": [{"material": "BaTiO₃", "is_an_ordered_model_of_an_alloy": false, "strains_along_the_cell_vectors_in_the_plane_percent": [-2.21, -2.21], "principal_strains_in_the_plane_percent": [-2.21, -2.21], "strain_along_the_growth_percent": 1.7, "mean_bonds_A": {"Ti–O": 1.979}, "mean_B_O_B_angles_degrees": {"in the plane": 180.0, "across the plane": 180.0}, "electronic_permittivity_r2scan": 6.0, "share_of_exact_exchange": 0.167, "orbitals_of_the_edges_r2scan": {"valence": {"O 2p": 1.0}, "conduction": {"Ti 3d": 1.0}}, "gap_eV": {"r²SCAN": 2.156, "HSE06": 3.223, "dielectric-dependent hybrid": 3.214, "that hybrid with spin–orbit coupling": 3.203}, "structure_before_relaxing_A": {"symbols": ["O", "O", "O", "O", "O", "O", "O", "O", "O", "O", "O", "O", "Ti", "Ti", "Ti", "Ti", "Ba", "Ba", "Ba", "Ba"], "cell": [[5.524, 0.0, 0.0], [0.0, 5.524, 0.0], [0.0, 0.0, 8.095968]], "positions": [[1.2429, 1.5191, -0.202422], [4.0049, 1.2429, 0.202422], [1.5191, 4.2811, -0.202422], [4.2811, 4.0049, 0.202422], [0.276169, 0.0, 2.023992], [2.485831, 2.762, 2.023992], [1.2429, 1.5191, 4.250406], [4.0049, 1.2429, 3.845562], [1.5191, 4.2811, 4.250406], [4.2811, 4.0049, 3.845562], [-0.276169, 0.0, 6.071976], [3.038169, 2.762, 6.071976], [0.0, 0.0, 0.0], [2.762, 2.762, 0.0], [0.0, 0.0, 4.047984], [2.762, 2.762, 4.047984], [2.762, 0.0, 2.023992], [0.0, 2.762, 2.023992], [2.762, 0.0, 6.071976], [0.0, 2.762, 6.071976]]}, "structure_after_relaxing_A": {"symbols": ["O", "O", "O", "O", "O", "O", "O", "O", "O", "O", "O", "O", "Ti", "Ti", "Ti", "Ti", "Ba", "Ba", "Ba", "Ba"], "cell": [[5.524, 0.0, 0.0], [0.0, 5.524, 0.0], [0.0, 0.0, 8.123792]], "positions": [[1.380992, 1.381013, 8.123798], [4.142992, 1.380987, -5e-06], [1.381008, 4.143013, 8.123798], [4.143008, 4.142987, -5e-06], [5e-06, 1.4e-05, 2.030948], [2.761995, 2.762014, 2.030948], [1.380992, 1.381013, 4.061891], [4.142992, 1.380987, 4.061901], [1.381008, 4.143013, 4.061891], [4.143008, 4.142987, 4.061901], [5.523995, -1.4e-05, 6.092844], [2.762005, 2.761986, 6.092844], [0.0, 0.0, 0.0], [2.762, 2.762, 0.0], [0.0, 0.0, 4.061896], [2.762, 2.762, 4.061896], [2.76201, 2.3e-05, 2.030948], [-1e-05, 2.762023, 2.030948], [2.76199, -2.3e-05, 6.092844], [1e-05, 2.761977, 6.092844]]}}, {"material": "CaZrO₃", "is_an_ordered_model_of_an_alloy": false, "strains_along_the_cell_vectors_in_the_plane_percent": [-2.59, -2.59], "principal_strains_in_the_plane_percent": [-2.59, -2.59], "strain_along_the_growth_percent": 1.8, "mean_bonds_A": {"Zr–O": 2.082}, "mean_B_O_B_angles_degrees": {"in the plane": 143.2, "across the plane": 146.9}, "electronic_permittivity_r2scan": 4.27, "share_of_exact_exchange": 0.234, "orbitals_of_the_edges_r2scan": {"valence": {"O 2p": 0.987, "Zr 4p": 0.01}, "conduction": {"O 2p": 0.037, "Zr 4d": 0.962}}, "gap_eV": {"r²SCAN": 4.546, "HSE06": 5.642, "dielectric-dependent hybrid": 6.239, "that hybrid with spin–orbit coupling": 6.229}, "structure_before_relaxing_A": {"symbols": ["O", "O", "O", "O", "O", "O", "O", "O", "O", "O", "O", "O", "Zr", "Zr", "Zr", "Zr", "Ca", "Ca", "Ca", "Ca"], "cell": [[5.524, 0.0, 0.0], [0.0, 5.524, 0.0], [0.0, 0.0, 8.14738]], "positions": [[1.2429, 1.5191, -0.203685], [4.0049, 1.2429, 0.203685], [1.5191, 4.2811, -0.203685], [4.2811, 4.0049, 0.203685], [0.2762, 0.0, 2.036845], [2.4858, 2.762, 2.036845], [1.2429, 1.5191, 4.277374], [4.0049, 1.2429, 3.870005], [1.5191, 4.2811, 4.277374], [4.2811, 4.0049, 3.870005], [-0.2762, 0.0, 6.110535], [3.0382, 2.762, 6.110535], [0.0, 0.0, 0.0], [2.762, 2.762, 0.0], [0.0, 0.0, 4.07369], [2.762, 2.762, 4.07369], [2.762, 0.0, 2.036845], [0.0, 2.762, 2.036845], [2.762, 0.0, 6.110535], [0.0, 2.762, 6.110535]]}, "structure_after_relaxing_A": {"symbols": ["O", "O", "O", "O", "O", "O", "O", "O", "O", "O", "O", "O", "Zr", "Zr", "Zr", "Zr", "Ca", "Ca", "Ca", "Ca"], "cell": [[5.524, 0.0, 0.0], [0.0, 5.524, 0.0], [0.0, 0.0, 8.164009]], "positions": [[1.05822, 1.699991, 7.699734], [3.82022, 1.062009, 0.464274], [1.70378, 4.461991, 7.699734], [4.46578, 3.824009, 0.464274], [0.56813, 0.210484, 2.041002], [2.19387, 2.972484, 2.041002], [1.05822, 1.699991, 4.546279], [3.82022, 1.062009, 3.61773], [1.70378, 4.461991, 4.546279], [4.46578, 3.824009, 3.61773], [4.95587, -0.210484, 6.123006], [3.33013, 2.551516, 6.123006], [0.0, 0.0, -0.0], [2.762, 2.762, -0.0], [0.0, 0.0, 4.082004], [2.762, 2.762, 4.082004], [2.823277, -0.2643, 2.041002], [-0.061277, 2.4977, 2.041002], [2.700723, 0.2643, 6.123006], [0.061277, 3.0263, 6.123006]]}}], "superlattice": {"thicknesses_A": {"BaTiO₃": 22.3, "CaZrO₃": 26.5}, "atoms_held": [1, 3, 6, 8, 11, 14, 17, 20, 23, 26, 29, 31, 34, 36, 39, 42, 45, 48, 51, 53, 56, 59, 63, 66, 70, 73, 76, 79, 82, 85, 89, 92, 95, 98, 102, 105, 108, 111, 115, 118], "structure_before_relaxing_A": {"symbols": ["O", "O", "O", "O", "O", "O", "O", "O", "O", "O", "O", "O", "O", "O", "O", "O", "O", "O", "O", "O", "O", "O", "O", "O", "O", "O", "O", "O", "O", "O", "O", "O", "O", "Ti", "Ti", "Ti", "Ti", "Ti", "Ti", "Ti", "Ti", "Ti", "Ti", "Ti", "Ba", "Ba", "Ba", "Ba", "Ba", "Ba", "Ba", "Ba", "Ba", "Ba", "Ba", "O", "O", "O", "O", "O", "O", "O", "O", "O", "O", "O", "O", "O", "O", "O", "O", "O", "O", "O", "O", "O", "O", "O", "O", "O", "O", "O", "O", "O", "O", "O", "O", "O", "O", "O", "O", "O", "O", "O", "Zr", "Zr", "Zr", "Zr", "Zr", "Zr", "Zr", "Zr", "Zr", "Zr", "Zr", "Zr", "Zr", "Ca", "Ca", "Ca", "Ca", "Ca", "Ca", "Ca", "Ca", "Ca", "Ca", "Ca", "Ca", "Ca"], "cell": [[5.524, 0.0, 0.0], [0.0, 5.524, 0.0], [0.0, 0.0, 48.873457]], "positions": [[1.380992, 1.381013, 6e-06], [1.380992, 1.381013, 8.123798], [1.380992, 1.381013, 16.24759], [4.142992, 1.380987, 8.123787], [4.142992, 1.380987, 16.247579], [1.381008, 4.143013, 6e-06], [1.381008, 4.143013, 8.123798], [1.381008, 4.143013, 16.24759], [4.143008, 4.142987, 8.123787], [4.143008, 4.142987, 16.247579], [5e-06, 1.4e-05, 2.030948], [5e-06, 1.4e-05, 10.15474], [5e-06, 1.4e-05, 18.278532], [2.761995, 2.762014, 2.030948], [2.761995, 2.762014, 10.15474], [2.761995, 2.762014, 18.278532], [1.380992, 1.381013, 4.061891], [1.380992, 1.381013, 12.185683], [1.380992, 1.381013, 20.309475], [4.142992, 1.380987, 4.061901], [4.142992, 1.380987, 12.185693], [4.142992, 1.380987, 20.309485], [1.381008, 4.143013, 4.061891], [1.381008, 4.143013, 12.185683], [1.381008, 4.143013, 20.309475], [4.143008, 4.142987, 4.061901], [4.143008, 4.142987, 12.185693], [4.143008, 4.142987, 20.309485], [5.523995, 5.523986, 6.092844], [5.523995, 5.523986, 14.216636], [2.762005, 2.761986, 6.092844], [2.762005, 2.761986, 14.216636], [2.762005, 2.761986, 22.340428], [0.0, 0.0, -0.0], [0.0, 0.0, 8.123792], [0.0, 0.0, 16.247584], [2.762, 2.762, 8.123792], [2.762, 2.762, 16.247584], [0.0, 0.0, 4.061896], [0.0, 0.0, 12.185688], [0.0, 0.0, 20.30948], [2.762, 2.762, 4.061896], [2.762, 2.762, 12.185688], [2.762, 2.762, 20.30948], [2.76201, 2.3e-05, 2.030948], [2.76201, 2.3e-05, 10.15474], [2.76201, 2.3e-05, 18.278532], [5.52399, 2.762023, 2.030948], [5.52399, 2.762023, 10.15474], [5.52399, 2.762023, 18.278532], [2.76199, 5.523977, 6.092844], [2.76199, 5.523977, 14.216636], [1e-05, 2.761977, 6.092844], [1e-05, 2.761977, 14.216636], [1e-05, 2.761977, 22.340428], [1.05822, 1.699991, 23.917156], [1.05822, 1.699991, 32.081165], [1.05822, 1.699991, 40.245174], [3.82022, 1.062009, 24.845705], [3.82022, 1.062009, 33.009714], [3.82022, 1.062009, 41.173723], [3.82022, 1.062009, 0.464274], [1.70378, 4.461991, 23.917156], [1.70378, 4.461991, 32.081165], [1.70378, 4.461991, 40.245174], [4.46578, 3.824009, 24.845705], [4.46578, 3.824009, 33.009714], [4.46578, 3.824009, 41.173723], [4.46578, 3.824009, 0.464274], [0.56813, 0.210484, 26.422433], [0.56813, 0.210484, 34.586442], [0.56813, 0.210484, 42.750451], [2.19387, 2.972484, 26.422433], [2.19387, 2.972484, 34.586442], [2.19387, 2.972484, 42.750451], [1.05822, 1.699991, 28.92771], [1.05822, 1.699991, 37.091719], [1.05822, 1.699991, 45.255728], [3.82022, 1.062009, 27.999161], [3.82022, 1.062009, 36.16317], [3.82022, 1.062009, 44.327179], [1.70378, 4.461991, 28.92771], [1.70378, 4.461991, 37.091719], [1.70378, 4.461991, 45.255728], [4.46578, 3.824009, 27.999161], [4.46578, 3.824009, 36.16317], [4.46578, 3.824009, 44.327179], [4.95587, 5.313516, 22.340428], [4.95587, 5.313516, 30.504437], [4.95587, 5.313516, 38.668446], [4.95587, 5.313516, 46.832455], [3.33013, 2.551516, 30.504437], [3.33013, 2.551516, 38.668446], [3.33013, 2.551516, 46.832455], [0.0, 0.0, 24.381431], [0.0, 0.0, 32.54544], [0.0, 0.0, 40.709449], [2.762, 2.762, 24.381431], [2.762, 2.762, 32.54544], [2.762, 2.762, 40.709449], [2.762, 2.762, 0.0], [0.0, 0.0, 28.463435], [0.0, 0.0, 36.627444], [0.0, 0.0, 44.791453], [2.762, 2.762, 28.463435], [2.762, 2.762, 36.627444], [2.762, 2.762, 44.791453], [2.823277, 5.2597, 26.422433], [2.823277, 5.2597, 34.586442], [2.823277, 5.2597, 42.750451], [5.462723, 2.4977, 26.422433], [5.462723, 2.4977, 34.586442], [5.462723, 2.4977, 42.750451], [2.700723, 0.2643, 22.340428], [2.700723, 0.2643, 30.504437], [2.700723, 0.2643, 38.668446], [2.700723, 0.2643, 46.832455], [0.061277, 3.0263, 30.504437], [0.061277, 3.0263, 38.668446], [0.061277, 3.0263, 46.832455]]}, "structure_after_relaxing_A": {"symbols": ["O", "O", "O", "O", "O", "O", "O", "O", "O", "O", "O", "O", "O", "O", "O", "O", "O", "O", "O", "O", "O", "O", "O", "O", "O", "O", "O", "O", "O", "O", "O", "O", "O", "Ti", "Ti", "Ti", "Ti", "Ti", "Ti", "Ti", "Ti", "Ti", "Ti", "Ti", "Ba", "Ba", "Ba", "Ba", "Ba", "Ba", "Ba", "Ba", "Ba", "Ba", "Ba", "O", "O", "O", "O", "O", "O", "O", "O", "O", "O", "O", "O", "O", "O", "O", "O", "O", "O", "O", "O", "O", "O", "O", "O", "O", "O", "O", "O", "O", "O", "O", "O", "O", "O", "O", "O", "O", "O", "O", "Zr", "Zr", "Zr", "Zr", "Zr", "Zr", "Zr", "Zr", "Zr", "Zr", "Zr", "Zr", "Zr", "Ca", "Ca", "Ca", "Ca", "Ca", "Ca", "Ca", "Ca", "Ca", "Ca", "Ca", "Ca", "Ca"], "cell": [[5.524, 0.0, 0.0], [0.0, 5.524, 0.0], [0.0, 0.0, 48.873457]], "positions": [[1.13622, 1.528871, -0.390191], [1.380992, 1.381013, 8.123798], [1.365633, 1.37548, 16.23994], [4.142992, 1.380987, 8.123787], [4.134153, 1.376449, 16.254136], [1.540324, 4.395058, -0.401801], [1.381008, 4.143013, 8.123798], [1.368323, 4.139779, 16.229932], [4.143008, 4.142987, 8.123787], [4.132711, 4.137625, 16.246847], [0.075384, -0.008225, 2.110274], [5e-06, 1.4e-05, 10.15474], [0.00771, -0.026276, 18.27568], [2.683744, 2.754979, 2.025105], [2.761995, 2.762014, 10.15474], [2.715143, 2.767479, 18.255796], [1.403751, 1.36454, 4.10251], [1.380992, 1.381013, 12.185683], [1.366339, 1.331377, 20.349192], [4.147623, 1.378541, 4.054401], [4.142992, 1.380987, 12.185693], [4.117161, 1.364114, 20.205384], [1.381432, 4.114491, 4.102441], [1.381008, 4.143013, 12.185683], [1.386429, 4.156217, 20.408054], [4.138607, 4.131724, 4.052792], [4.143008, 4.142987, 12.185693], [4.079386, 4.144373, 20.292577], [5.518705, 5.517501, 6.142891], [5.523995, 5.523986, 14.216636], [2.771337, 2.754997, 6.092852], [2.762005, 2.761986, 14.216636], [2.857333, 2.550313, 22.249833], [-0.083787, 0.02505, -0.248919], [0.0, 0.0, 8.123792], [0.002446, 0.004161, 16.23005], [2.762, 2.762, 8.123792], [2.758945, 2.769385, 16.246276], [-0.001591, -0.02681, 4.010785], [0.0, 0.0, 12.185688], [-0.011673, 0.046824, 20.301234], [2.740589, 2.738035, 4.126866], [2.762, 2.762, 12.185688], [2.779358, 2.793422, 20.319822], [2.763569, -0.025964, 2.089386], [2.76201, 2.3e-05, 10.15474], [2.750121, 0.003514, 18.247076], [5.509004, 2.722224, 2.089127], [5.52399, 2.762023, 10.15474], [5.513833, 2.766703, 18.25638], [2.763359, 5.514454, 6.112445], [2.76199, 5.523977, 14.216636], [-0.004248, 2.75261, 6.112102], [1e-05, 2.761977, 14.216636], [0.009451, 2.811704, 22.245503], [0.995124, 1.811891, 24.341236], [1.05822, 1.699991, 32.081165], [1.06589, 1.701014, 40.224514], [3.894463, 1.129001, 24.749077], [3.82022, 1.062009, 33.009714], [3.836647, 1.086204, 41.173799], [3.967451, 1.09784, 0.059128], [1.856729, 4.59594, 23.911105], [1.70378, 4.461991, 32.081165], [1.696355, 4.462958, 40.223435], [4.467304, 3.88431, 24.834402], [4.46578, 3.824009, 33.009714], [4.451606, 3.850776, 41.178729], [4.445372, 3.949778, 0.048889], [0.58579, 0.137707, 26.452913], [0.56813, 0.210484, 34.586442], [0.602139, 0.233992, 42.721454], [2.257133, 3.032696, 26.449743], [2.19387, 2.972484, 34.586442], [2.165992, 2.995786, 42.720163], [1.104589, 1.681281, 28.931544], [1.05822, 1.699991, 37.091719], [1.001405, 1.779242, 45.208088], [3.849048, 1.063998, 27.979447], [3.82022, 1.062009, 36.16317], [3.856677, 1.12207, 44.276338], [1.707826, 4.438352, 28.984208], [1.70378, 4.461991, 37.091719], [1.760345, 4.545249, 45.202395], [4.519002, 3.800035, 28.048404], [4.46578, 3.824009, 36.16317], [4.440674, 3.885926, 44.301857], [5.235354, 5.561098, 22.267647], [4.955127, 5.319429, 30.515525], [4.95587, 5.313516, 38.668446], [5.059868, 5.3908, 46.796321], [3.353924, 2.544696, 30.518412], [3.33013, 2.551516, 38.668446], [3.251928, 2.587385, 46.761572], [0.099333, -0.015167, 24.417924], [0.0, 0.0, 32.54544], [0.002516, 0.010281, 40.685807], [2.745839, 2.772002, 24.433355], [2.762, 2.762, 32.54544], [2.758656, 2.77148, 40.694656], [2.77374, 2.80407, -0.081254], [0.020402, -0.002601, 28.483957], [0.0, 0.0, 36.627444], [0.042122, 0.017973, 44.71218], [2.799828, 2.778128, 28.485762], [2.762, 2.762, 36.627444], [2.730803, 2.773659, 44.740036], [2.882216, 5.30741, 26.360895], [2.823277, 5.2597, 34.586442], [2.854449, 5.26688, 42.741493], [5.508059, 2.496663, 26.417759], [5.462723, 2.4977, 34.586442], [5.436319, 2.512158, 42.745209], [2.821302, 0.08832, 22.027707], [2.704828, 0.270607, 30.516931], [2.700723, 0.2643, 38.668446], [2.713719, 0.23824, 46.890532], [0.083871, 3.030411, 30.489311], [0.061277, 3.0263, 38.668446], [0.010068, 2.985385, 46.893097]]}}, "run_times": ["r²SCAN relaxation of a strained layer in the DFT code, 4 runs (20 atoms): 35 to 101 s each on 16 vCPUs (AMD EPYC, Intel Xeon).", "r²SCAN bands and permittivity of a strained layer in the DFT code, 2 runs (20 atoms): 29 to 83 s each on 16 vCPUs (AMD EPYC, Intel Xeon).", "r²SCAN, HSE06, dielectric-dependent hybrid and spin–orbit levels of a strained layer in the DFT code, 2 runs (20 atoms): 61 to 105 s each on 16 vCPUs (AMD EPYC).", "r²SCAN relaxation of the superlattice (120 atoms): 302 s on 16 vCPUs (Intel Xeon)."]}